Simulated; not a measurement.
{"formula": "LaMn2Ni3", "space_group": "P6/mmm", "property": "electric field gradients and quadrupole couplings", "method": {"name": "r²SCAN", "program": "our DFT code", "known_error": "In our tests on 74 crystals, none a known magnet or with a U, 83 quadrupole couplings lay typically 10% from the measured ones, but small ones can be far off, and in four salts with nearly degenerate d orbitals Fe's Mössbauer splittings were mostly 1.6 to 3 times too large."}, "notes": ["The gradients are for atoms at rest. Vzz is the tensor's principal value of largest size. A coupling is the size of eQVzz/h, for the isotope's tabulated quadrupole moment Q (Stone, IAEA, INDC(NDS)-0833, 2021).", "The gradient at Ni is less sure than the known error says. In our repeats of gradients over 0.3 × 10²¹ V/m² that passed our other checks, our DFT code's and VASP's sizes differed by over a quarter at 17 of 48 sites of Ni and 12 of 44 of Ir, against 4% of all others.", "The gradients are those of the magnetic state, whose order, uneven filling of the orbitals or slight distortion can give a site a gradient or an asymmetry that the structure's symmetry forbids. Where it makes a site's atoms differ, the largest is given. An NQR line leaves out the hyperfine field of that order, which would split it.", "The remaining notes are on the crystal's structure and ground state.", "r²SCAN can give a metal moments that are too large, or that the real one lacks, and can choose the wrong order.", "r²SCAN's large moments on Mn made several metals' volumes over 5% too large in our tests."], "caution": "Some of these results are doubtful; see the notes after them.", "structure": {"cell": {"a": 5.26, "c": 3.914}, "sites": [["La", "1a", 0, 0, 0], ["Mn", "2c", "1/3", "2/3", 0], ["Ni", "3g", 0.5, 0, 0.5]], "relaxed_in": "r²SCAN", "starting_structure": "a calculated one from the Materials Project"}, "values": {"sites": {"La": {"Vzz_1e21_V_per_m2": 4.44, "asymmetry": 0.0, "isotope": "139La", "quadrupole_coupling_size_MHz": 22.1, "highest_NQR_line_MHz": 4.74}, "Mn": {"Vzz_1e21_V_per_m2": -4.54, "asymmetry": 0.0, "Vzz_axis": "along c", "isotope": "55Mn", "quadrupole_coupling_size_MHz": 36.2, "highest_NQR_line_MHz": 10.9}, "Ni": {"Vzz_1e21_V_per_m2": -1.42, "asymmetry": 0.33, "isotope": "61Ni", "quadrupole_coupling_size_MHz": 5.57, "highest_NQR_line_MHz": 2.83}}}, "ground_state": {"method": "r²SCAN", "program": "our DFT code", "energy_above_hull_meV_per_atom": 39, "magnetic_order": "ferromagnetic"}, "notes_on_the_results": {"notes": ["By Löwdin's projections, Mn's d orbitals hold 5.66 electrons, and dxy + dx²−y² − (dxz + dyz)/2 − dz² is 0.00, with z along the axis of Vzz. These counts move charge from anions to cations, so they compare only between sites with like neighbours, and to about 0.03 electron. A positive imbalance makes Vzz more positive, but uneven p orbitals, which aren't counted, often outweigh it.", "At La and Ni, a coarser mesh of k-points may change the gradient by up to a quarter, or by 0.04 × 10²¹ V/m² where it is small."]}, "run_times": {"this_property": ["Our DFT code, r²SCAN single point with electric field gradients (6 atoms, 5,376 k-points, spin-polarised): 43 s on 16 vCPUs (AMD EPYC).", "Our DFT code, r²SCAN single point with electric field gradients (6 atoms, 2,304 k-points, spin-polarised): 77 s on 4 vCPUs (AMD EPYC).", "Our DFT code, r²SCAN single point (6 atoms, 1,300 k-points, spin-polarised): 66 s on 4 vCPUs (AMD EPYC).", "Together these used 21 vCPU-minutes."]}}